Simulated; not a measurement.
{"material": "amorphous Ti₀.₈Y₀.₂O₁.₉ on Si", "family": "amorphous insulators on silicon, germanium and other cubic channels", "design": {"channel": "Si", "host": "Ti", "guest": "Y", "share": 0.2, "nitrogen": 0}, "what": "one periodic stack of amorphous Ti₀.₈Y₀.₂O₁.₉ and Si(001), with two interfaces", "formula": "Ti32Y8O92Si88", "method": "A stack is periodic, with two abrupt interfaces on Si(001), and has no native oxide, interlayer, hydrogen or fixed charge. The insulator has just enough extra anions to take the electrons of the faces' cut bonds. The insulator was melted and quenched between the faces by the learned potential PET-MAD, with every mass set to 25 u, under restraints that keep the channel whole, its back bonds free of anions, the anions apart and the film unpolarised. Then r²SCAN relaxed it for up to about eight steps at one k-point, with the channel's inner planes held, and lined up the two sides by the potentials at their atoms. The insulator's edges are medians over 6 cells of the glass alone, which PET-MAD quenched and r²SCAN relaxed. They are from PBE0 with 1/ε∞ of exact exchange, in one snapshot of PET-MAD's zero-point and 300 K vibrations. The channel's edges are HSE06's at r²SCAN's lattice, with the valence edge raised as spin–orbit coupling raises r²SCAN's. The code is our DFT code, but for the channel's lattice and spin–orbit shift and the glass's ε∞, which are VASP's.", "check_against_measurements": {"summary": "This method failed its check, against internal photoemission from one group on 12 channels and photoemission from seven groups on silicon. Between channels, a change in the insulator's conduction edge over the channel's valence edge was 0.68 eV off (root mean square), where 0.5 was allowed and predicting no change gives 0.70. A change of insulator was 0.69 eV off for electrons, against 0.64, and 0.87 for holes, against 0.92. Without silica, both were about twice as far off as predicting no change. Against internal photoemission, the conduction edges of insulators other than silica lay 0.5 eV too low on silicon, on average, and 0.5 eV too high on germanium. Barriers for holes were 0.7 eV too high on average, and Al₂O₃'s and HfO₂'s on silicon 0.9 to 2.3 eV too high. Nine of the alloy channels weren't compared, SiGe among them. The channel's gap, which the barrier for electrons subtracts, is unchecked, as are the density, the permittivity and the bonds.", "properties": {}}, "caveats": ["The potential feels no long-range field, and it sets where the ions near the interface end up, and so the interface's dipole. Melting eight pairs again in r²SCAN moved their mean barriers by up to 0.7 eV, and the standard errors leave that out.", "A stack has a gap if r²SCAN gives it over 0.3 eV at its one k-point. The others are averaged in, and the mean is unsound if they are the majority.", "By our own rule, a cell is partly crystallised if its cations' strongest Bragg peak is over half a perfect crystal's. Glassy ones have 0.15 to 0.4 of it, and some lie between.", "The hybrid's gaps of these glasses can miss those of real films by about 2 eV either way. Silica's is 9.9 eV against a measured 8.9 (Afanas'ev and Stesmans, 2000)."], "against_photoemission": "This very pair wasn't compared. In the check's TiO₂ on Si, the barrier for holes is 1.13 eV above one group's measured value. This design may miss by another amount.", "this_stack": {"electron_barrier_ev": null, "hole_barrier_ev": null, "r2scan_gap_at_one_k_point_ev": 0.075}, "mean_of_all_stacks": {"electron_barrier_ev": null, "hole_barrier_ev": null, "percent_with_a_gap": 40.0}, "partly_crystallised": false, "strongest_bragg_peak_of_the_cations": 0.339, "mean_atom_of_the_channel_faces": {"bonds_to_insulator_anions": 2.0, "bonds_to_insulator_cations": 0.062, "bonds_along_the_face": 0.0, "share_with_under_four_bonds": 0.0}, "largest_force_left_ev_angstrom": 0.104, "quench_ps": 14.1, "structure_from_learned_potential": {"lattice_angstrom": [[10.88, 0.0, 0.0], [0.0, 10.88, 0.0], [0.0, 0.0, 31.275]], "sites_fractional": [["Si", 0.0228, 0.0073, 0.4435], ["Si", 0.2217, 0.2218, 0.4344], ["Si", 0.0193, 0.5154, 0.4419], ["Si", 0.2226, 0.7313, 0.4393], ["Si", 0.5193, 0.0196, 0.4368], ["Si", 0.7362, 0.2238, 0.4366], ["Si", 0.532, 0.5241, 0.4403], ["Si", 0.7346, 0.7321, 0.4313], ["Si", 0.1181, 0.372, 0.3938], ["Si", 0.3732, 0.1219, 0.3928], ["Si", 0.1221, 0.8715, 0.3934], ["Si", 0.3756, 0.6237, 0.3973], ["Si", 0.6273, 0.3729, 0.3945], ["Si", 0.8782, 0.1134, 0.3952], ["Si", 0.6202, 0.8743, 0.3913], ["Si", 0.8792, 0.6177, 0.3928], ["Si", 0.9955, 0.2464, 0.3496], ["Si", 0.2488, 0.9961, 0.349], ["Si", 0.9976, 0.7492, 0.3487], ["Si", 0.2507, 0.4978, 0.3509], ["Si", 0.4987, 0.2516, 0.3496], ["Si", 0.7507, 0.9975, 0.3489], ["Si", 0.4938, 0.7476, 0.3493], ["Si", 0.7507, 0.4961, 0.349], ["Si", 0.125, 0.125, 0.3044], ["Si", 0.375, 0.375, 0.3044], ["Si", 0.125, 0.625, 0.3044], ["Si", 0.375, 0.875, 0.3044], ["Si", 0.625, 0.125, 0.3044], ["Si", 0.875, 0.375, 0.3044], ["Si", 0.625, 0.625, 0.3044], ["Si", 0.875, 0.875, 0.3044], ["Si", 0.0, 0.0, 0.2609], ["Si", 0.25, 0.25, 0.2609], ["Si", 0.0, 0.5, 0.2609], ["Si", 0.25, 0.75, 0.2609], ["Si", 0.5, 0.0, 0.2609], ["Si", 0.75, 0.25, 0.2609], ["Si", 0.5, 0.5, 0.2609], ["Si", 0.75, 0.75, 0.2609], ["Si", 0.125, 0.375, 0.2174], ["Si", 0.375, 0.125, 0.2174], ["Si", 0.125, 0.875, 0.2174], ["Si", 0.375, 0.625, 0.2174], ["Si", 0.625, 0.375, 0.2174], ["Si", 0.875, 0.125, 0.2174], ["Si", 0.625, 0.875, 0.2174], ["Si", 0.875, 0.625, 0.2174], ["Si", 0.0, 0.25, 0.1739], ["Si", 0.25, 0.0, 0.1739], ["Si", 0.0, 0.75, 0.1739], ["Si", 0.25, 0.5, 0.1739], ["Si", 0.5, 0.25, 0.1739], ["Si", 0.75, 0.0, 0.1739], ["Si", 0.5, 0.75, 0.1739], ["Si", 0.75, 0.5, 0.1739], ["Si", 0.125, 0.125, 0.1304], ["Si", 0.375, 0.375, 0.1304], ["Si", 0.125, 0.625, 0.1304], ["Si", 0.375, 0.875, 0.1304], ["Si", 0.625, 0.125, 0.1304], ["Si", 0.875, 0.375, 0.1304], ["Si", 0.625, 0.625, 0.1304], ["Si", 0.875, 0.875, 0.1304], ["Si", 0.9965, 0.0023, 0.0875], ["Si", 0.2462, 0.2554, 0.0873], ["Si", 0.9964, 0.5055, 0.0884], ["Si", 0.252, 0.7486, 0.0874], ["Si", 0.4983, 0.001, 0.0879], ["Si", 0.7436, 0.2564, 0.0876], ["Si", 0.4949, 0.5052, 0.0852], ["Si", 0.7462, 0.7541, 0.0861], ["Si", 0.1223, 0.3847, 0.0451], ["Si", 0.3734, 0.1301, 0.0465], ["Si", 0.1265, 0.8776, 0.0472], ["Si", 0.3703, 0.6275, 0.0393], ["Si", 0.6215, 0.3838, 0.0421], ["Si", 0.8686, 0.1288, 0.0459], ["Si", 0.6179, 0.8763, 0.0423], ["Si", 0.8758, 0.6323, 0.0442], ["Si", 0.9681, 0.2835, 0.0074], ["Si", 0.2585, 0.9945, 0.0046], ["Si", 0.0266, 0.7356, 0.0035], ["Si", 0.2223, 0.52, 0.9966], ["Si", 0.5165, 0.2311, 0.003], ["Si", 0.7237, 0.0261, 0.0029], ["Si", 0.4648, 0.785, 0.9973], ["Si", 0.7672, 0.4945, 0.0007], ["O", 0.605, 0.5674, 0.5932], ["O", 0.8517, 0.4046, 0.8019], ["O", 0.5669, 0.2268, 0.5279], ["O", 0.7359, 0.2404, 0.7321], ["Ti", 0.1214, 0.737, 0.696], ["O", 0.0556, 0.6513, 0.6462], ["O", 0.008, 0.3408, 0.7211], ["O", 0.9397, 0.8573, 0.666], ["O", 0.1488, 0.3236, 0.6356], ["O", 0.5245, 0.3255, 0.774], ["O", 0.2909, 0.3402, 0.7867], ["Y", 0.3311, 0.9836, 0.7083], ["Ti", 0.6477, 0.7297, 0.5975], ["O", 0.0525, 0.3055, 0.7976], ["Ti", 0.2552, 0.3081, 0.5331], ["O", 0.9521, 0.8266, 0.5693], ["Ti", 0.3175, 0.7571, 0.6119], ["Y", 0.8951, 0.3384, 0.5328], ["O", 0.5605, 0.6727, 0.7877], ["Ti", 0.7579, 0.5934, 0.8989], ["O", 0.7204, 0.7668, 0.7324], ["Ti", 0.381, 0.2892, 0.739], ["O", 0.2427, 0.168, 0.7229], ["O", 0.8404, 0.7425, 0.8994], ["Ti", 0.8756, 0.7956, 0.8382], ["O", 0.6215, 0.13, 0.9907], ["O", 0.0029, 0.012, 0.9089], ["O", 0.1912, 0.7001, 0.5778], ["O", 0.7101, 0.7728, 0.5479], ["O", 0.4528, 0.274, 0.9587], ["O", 0.8723, 0.1444, 0.7977], ["O", 0.4217, 0.8817, 0.766], ["O", 0.1253, 0.117, 0.4539], ["O", 0.724, 0.3819, 0.5675], ["O", 0.4807, 0.9873, 0.4861], ["O", 0.3215, 0.5781, 0.6353], ["O", 0.9926, 0.7134, 0.7323], ["Ti", 0.3444, 0.3297, 0.9197], ["Y", 0.8503, 0.0461, 0.6467], ["O", 0.8048, 0.9991, 0.7156], ["O", 0.4848, 0.8844, 0.8598], ["Ti", 0.1273, 0.2601, 0.69], ["O", 0.0409, 0.7793, 0.851], ["O", 0.1049, 0.507, 0.8422], ["Ti", 0.6809, 0.5584, 0.797], ["O", 0.7763, 0.9737, 0.9578], ["O", 0.2662, 0.4516, 0.9528], ["O", 0.0299, 0.254, 0.877], ["O", 0.4979, 0.4743, 0.4867], ["Ti", 0.4757, 0.9779, 0.8111], ["Y", 0.1402, 0.506, 0.597], ["O", 0.3215, 0.8901, 0.5724], ["O", 0.7286, 0.4054, 0.6601], ["O", 0.7523, 0.0146, 0.5283], ["O", 0.5488, 0.9234, 0.6982], ["O", 0.6013, 0.6424, 0.8809], ["Ti", 0.0971, 0.1424, 0.9241], ["Ti", 0.75, 0.0703, 0.8251], ["Ti", 0.8627, 0.8398, 0.727], ["Ti", 0.5899, 0.073, 0.5228], ["Ti", 0.4718, 0.74, 0.8904], ["Ti", 0.9751, 0.3879, 0.8497], ["O", 0.1213, 0.629, 0.9855], ["O", 0.973, 0.8165, 0.9645], ["O", 0.2459, 0.8048, 0.4828], ["Ti", 0.8883, 0.9016, 0.9243], ["O", 0.0963, 0.3061, 0.5545], ["O", 0.0413, 0.1335, 0.6626], ["O", 0.6353, 0.0077, 0.7859], ["O", 0.992, 0.9479, 0.4914], ["O", 0.714, 0.8982, 0.6232], ["Ti", 0.6361, 0.0763, 0.7181], ["O", 0.4032, 0.1217, 0.8197], ["O", 0.1626, 0.9893, 0.812], ["O", 0.8017, 0.804, 0.4704], ["O", 0.8665, 0.3845, 0.9926], ["O", 0.2464, 0.2065, 0.8982], ["Ti", 0.0729, 0.1868, 0.6022], ["Ti", 0.3462, 0.0522, 0.5886], ["Ti", 0.9357, 0.7455, 0.622], ["O", 0.2221, 0.6187, 0.7172], ["O", 0.1615, 0.0559, 0.5818], ["O", 0.28, 0.2886, 0.4762], ["Ti", 0.5451, 0.7681, 0.7393], ["O", 0.4771, 0.3999, 0.6986], ["Y", 0.2035, 0.187, 0.8251], ["O", 0.6357, 0.6316, 0.4492], ["O", 0.4977, 0.7956, 0.6193], ["O", 0.3605, 0.8912, 0.9917], ["O", 0.6315, 0.1179, 0.4507], ["Ti", 0.5652, 0.9635, 0.6347], ["O", 0.8007, 0.6556, 0.8229], ["O", 0.6528, 0.1855, 0.8487], ["O", 0.9218, 0.8752, 0.7855], ["O", 0.9314, 0.4842, 0.5914], ["O", 0.3128, 0.681, 0.8815], ["O", 0.3489, 0.209, 0.5659], ["O", 0.7012, 0.5017, 0.7423], ["O", 0.468, 0.6608, 0.7059], ["Y", 0.5266, 0.4132, 0.5484], ["O", 0.4978, 0.7525, 0.9482], ["Ti", 0.7689, 0.4835, 0.6099], ["O", 0.9751, 0.4668, 0.4875], ["Ti", 0.1057, 0.8587, 0.7874], ["O", 0.525, 0.0256, 0.5783], ["O", 0.9144, 0.1696, 0.5911], ["Ti", 0.1702, 0.6627, 0.851], ["O", 0.2566, 0.396, 0.7091], ["O", 0.8008, 0.2679, 0.4793], ["O", 0.2014, 0.7045, 0.7978], ["O", 0.7283, 0.5565, 0.9553], ["O", 0.1246, 0.6206, 0.4504], ["Ti", 0.8313, 0.8741, 0.5217], ["Ti", 0.3593, 0.5383, 0.6885], ["O", 0.0234, 0.2331, 0.9633], ["Y", 0.1456, 0.8667, 0.5371], ["O", 0.4799, 0.1397, 0.7271], ["Ti", 0.8933, 0.2859, 0.7659], ["O", 0.6339, 0.4449, 0.8362], ["O", 0.7901, 0.664, 0.6277], ["O", 0.4244, 0.3611, 0.8716], ["O", 0.3862, 0.0437, 0.6436], ["O", 0.3069, 0.4484, 0.5546], ["O", 0.8044, 0.9417, 0.8611], ["O", 0.1953, 0.057, 0.9638], ["Ti", 0.6493, 0.3783, 0.7101], ["O", 0.8707, 0.4747, 0.8858], ["Ti", 0.5404, 0.3074, 0.831], ["O", 0.1573, 0.8855, 0.732], ["Y", 0.1462, 0.4694, 0.7652], ["O", 0.2518, 0.823, 0.6596], ["O", 0.6535, 0.1059, 0.6602]]}, "structure_after_r2scan": {"lattice_angstrom": [[10.88, 0.0, 0.0], [0.0, 10.88, 0.0], [0.0, 0.0, 31.275]], "sites_fractional": [["Si", 0.0267, 0.0075, 0.4397], ["Si", 0.2243, 0.2225, 0.4315], ["Si", 0.02, 0.5182, 0.4394], ["Si", 0.2253, 0.7314, 0.436], ["Si", 0.5216, 0.0195, 0.4339], ["Si", 0.7405, 0.2232, 0.4334], ["Si", 0.5355, 0.5231, 0.439], ["Si", 0.7352, 0.7326, 0.4285], ["Si", 0.1193, 0.3736, 0.3928], ["Si", 0.3756, 0.1228, 0.3913], ["Si", 0.1245, 0.8711, 0.3911], ["Si", 0.3781, 0.6215, 0.3967], ["Si", 0.629, 0.373, 0.3937], ["Si", 0.8808, 0.1125, 0.3932], ["Si", 0.6203, 0.8738, 0.3896], ["Si", 0.8801, 0.6184, 0.3914], ["Si", 0.9971, 0.2472, 0.3487], ["Si", 0.25, 0.9973, 0.3479], ["Si", 0.9979, 0.7494, 0.3476], ["Si", 0.2517, 0.4985, 0.3502], ["Si", 0.5004, 0.2527, 0.3487], ["Si", 0.751, 0.9976, 0.3478], ["Si", 0.4938, 0.7462, 0.3485], ["Si", 0.7511, 0.4967, 0.3482], ["Si", 0.125, 0.125, 0.3044], ["Si", 0.375, 0.375, 0.3044], ["Si", 0.125, 0.625, 0.3044], ["Si", 0.375, 0.875, 0.3044], ["Si", 0.625, 0.125, 0.3044], ["Si", 0.875, 0.375, 0.3044], ["Si", 0.625, 0.625, 0.3044], ["Si", 0.875, 0.875, 0.3044], ["Si", 0.0, 0.0, 0.2609], ["Si", 0.25, 0.25, 0.2609], ["Si", 0.0, 0.5, 0.2609], ["Si", 0.25, 0.75, 0.2609], ["Si", 0.5, 0.0, 0.2609], ["Si", 0.75, 0.25, 0.2609], ["Si", 0.5, 0.5, 0.2609], ["Si", 0.75, 0.75, 0.2609], ["Si", 0.125, 0.375, 0.2174], ["Si", 0.375, 0.125, 0.2174], ["Si", 0.125, 0.875, 0.2174], ["Si", 0.375, 0.625, 0.2174], ["Si", 0.625, 0.375, 0.2174], ["Si", 0.875, 0.125, 0.2174], ["Si", 0.625, 0.875, 0.2174], ["Si", 0.875, 0.625, 0.2174], ["Si", 0.0, 0.25, 0.1739], ["Si", 0.25, 0.0, 0.1739], ["Si", 0.0, 0.75, 0.1739], ["Si", 0.25, 0.5, 0.1739], ["Si", 0.5, 0.25, 0.1739], ["Si", 0.75, 0.0, 0.1739], ["Si", 0.5, 0.75, 0.1739], ["Si", 0.75, 0.5, 0.1739], ["Si", 0.125, 0.125, 0.1304], ["Si", 0.375, 0.375, 0.1304], ["Si", 0.125, 0.625, 0.1304], ["Si", 0.375, 0.875, 0.1304], ["Si", 0.625, 0.125, 0.1304], ["Si", 0.875, 0.375, 0.1304], ["Si", 0.625, 0.625, 0.1304], ["Si", 0.875, 0.875, 0.1304], ["Si", 0.998, 0.0008, 0.0869], ["Si", 0.2481, 0.2535, 0.0865], ["Si", 0.9989, 0.5032, 0.0876], ["Si", 0.2538, 0.7466, 0.0869], ["Si", 0.4992, 0.9998, 0.0869], ["Si", 0.746, 0.2538, 0.087], ["Si", 0.4964, 0.5038, 0.0845], ["Si", 0.7471, 0.7531, 0.0854], ["Si", 0.1239, 0.3816, 0.0431], ["Si", 0.3744, 0.128, 0.0443], ["Si", 0.1281, 0.8748, 0.0462], ["Si", 0.3722, 0.6257, 0.0373], ["Si", 0.6232, 0.3811, 0.0412], ["Si", 0.8702, 0.126, 0.044], ["Si", 0.6186, 0.8746, 0.0403], ["Si", 0.8778, 0.6307, 0.0433], ["Si", 0.9689, 0.2811, 0.0054], ["Si", 0.2617, 0.988, 0.0032], ["Si", 0.0298, 0.7319, 0.0024], ["Si", 0.2233, 0.518, 0.9947], ["Si", 0.5204, 0.2285, 0.0013], ["Si", 0.7242, 0.0246, 0.0009], ["Si", 0.4664, 0.783, 0.9947], ["Si", 0.7714, 0.4907, 0.0004], ["O", 0.6131, 0.5668, 0.5885], ["O", 0.8595, 0.3957, 0.7998], ["O", 0.5786, 0.2273, 0.5223], ["O", 0.7435, 0.2411, 0.7286], ["Ti", 0.1275, 0.7367, 0.692], ["O", 0.0647, 0.6567, 0.64], ["O", 0.0163, 0.3363, 0.7174], ["O", 0.9469, 0.8622, 0.6613], ["O", 0.1537, 0.3262, 0.6306], ["O", 0.5305, 0.3217, 0.7695], ["O", 0.2963, 0.3366, 0.7811], ["Y", 0.3375, 0.9823, 0.7038], ["Ti", 0.6565, 0.7294, 0.5932], ["O", 0.0609, 0.3011, 0.7943], ["Ti", 0.2589, 0.3075, 0.5304], ["O", 0.9626, 0.8276, 0.5656], ["Ti", 0.327, 0.7601, 0.6076], ["Y", 0.8968, 0.3397, 0.5295], ["O", 0.565, 0.6807, 0.7846], ["Ti", 0.7671, 0.5936, 0.8993], ["O", 0.7265, 0.7686, 0.7269], ["Ti", 0.3879, 0.2875, 0.7338], ["O", 0.2522, 0.1669, 0.7151], ["O", 0.8505, 0.7421, 0.8955], ["Ti", 0.8865, 0.7952, 0.8347], ["O", 0.6235, 0.1281, 0.9864], ["O", 0.0037, 0.0112, 0.9049], ["O", 0.2057, 0.7005, 0.5725], ["O", 0.7196, 0.7717, 0.5439], ["O", 0.4604, 0.2763, 0.9561], ["O", 0.88, 0.1344, 0.7925], ["O", 0.4284, 0.8851, 0.7615], ["O", 0.1276, 0.1179, 0.4505], ["O", 0.7272, 0.3777, 0.5663], ["O", 0.4849, 0.9885, 0.4836], ["O", 0.3318, 0.5767, 0.6312], ["O", 0.9916, 0.707, 0.7235], ["Ti", 0.3495, 0.329, 0.9182], ["Y", 0.8575, 0.047, 0.6422], ["O", 0.8118, 0.9996, 0.7111], ["O", 0.4954, 0.882, 0.8561], ["Ti", 0.1352, 0.2594, 0.6845], ["O", 0.0551, 0.7813, 0.8469], ["O", 0.1132, 0.5098, 0.8344], ["Ti", 0.6814, 0.5659, 0.7961], ["O", 0.7769, 0.9706, 0.9553], ["O", 0.2686, 0.451, 0.9498], ["O", 0.0415, 0.2586, 0.8733], ["O", 0.5035, 0.4724, 0.4856], ["Ti", 0.4836, 0.976, 0.8076], ["Y", 0.1452, 0.5093, 0.5922], ["O", 0.3286, 0.8952, 0.5694], ["O", 0.7313, 0.4101, 0.6591], ["O", 0.7619, 0.0149, 0.5241], ["O", 0.5553, 0.9243, 0.6933], ["O", 0.616, 0.6429, 0.8756], ["Ti", 0.1012, 0.1367, 0.9238], ["Ti", 0.7556, 0.0685, 0.8215], ["Ti", 0.8707, 0.8396, 0.723], ["Ti", 0.6005, 0.0738, 0.5176], ["Ti", 0.4835, 0.7382, 0.8873], ["Ti", 0.9836, 0.3896, 0.8462], ["O", 0.1225, 0.6263, 0.982], ["O", 0.9775, 0.8138, 0.9626], ["O", 0.2529, 0.8068, 0.479], ["Ti", 0.8927, 0.8991, 0.9233], ["O", 0.0993, 0.3108, 0.5507], ["O", 0.0517, 0.1318, 0.6568], ["O", 0.642, 0.0056, 0.782], ["O", 0.9982, 0.9466, 0.4877], ["O", 0.7227, 0.8999, 0.6184], ["Ti", 0.6456, 0.0777, 0.7141], ["O", 0.4118, 0.1204, 0.8155], ["O", 0.1735, 0.9993, 0.8079], ["O", 0.8053, 0.8072, 0.4666], ["O", 0.8687, 0.3818, 0.9886], ["O", 0.2519, 0.2024, 0.8992], ["Ti", 0.0795, 0.1885, 0.5974], ["Ti", 0.3604, 0.0587, 0.584], ["Ti", 0.9405, 0.7492, 0.618], ["O", 0.2261, 0.6158, 0.7129], ["O", 0.1746, 0.0681, 0.5735], ["O", 0.2845, 0.2862, 0.474], ["Ti", 0.5522, 0.7719, 0.735], ["O", 0.4841, 0.4023, 0.6953], ["Y", 0.216, 0.194, 0.8261], ["O", 0.6373, 0.6327, 0.4473], ["O", 0.5064, 0.7974, 0.6145], ["O", 0.3624, 0.8885, 0.9858], ["O", 0.6367, 0.1155, 0.4473], ["Ti", 0.574, 0.9648, 0.6307], ["O", 0.8135, 0.6589, 0.8157], ["O", 0.6586, 0.1855, 0.8439], ["O", 0.9352, 0.8716, 0.7807], ["O", 0.9337, 0.4847, 0.5884], ["O", 0.3275, 0.6773, 0.875], ["O", 0.3681, 0.2201, 0.5632], ["O", 0.7053, 0.5046, 0.7422], ["O", 0.4737, 0.6642, 0.7019], ["Y", 0.5277, 0.4063, 0.5471], ["O", 0.504, 0.7479, 0.9451], ["Ti", 0.7723, 0.4833, 0.6075], ["O", 0.9743, 0.4713, 0.4852], ["Ti", 0.1169, 0.8655, 0.7856], ["O", 0.5343, 0.0284, 0.5741], ["O", 0.9214, 0.1683, 0.5865], ["Ti", 0.1825, 0.6639, 0.8456], ["O", 0.263, 0.3942, 0.7033], ["O", 0.8061, 0.2666, 0.4762], ["O", 0.2144, 0.7136, 0.7933], ["O", 0.7332, 0.5565, 0.9546], ["O", 0.1242, 0.6245, 0.448], ["Ti", 0.8411, 0.8748, 0.5176], ["Ti", 0.3659, 0.5393, 0.6847], ["O", 0.0233, 0.2307, 0.9604], ["Y", 0.1556, 0.8693, 0.5327], ["O", 0.4873, 0.1407, 0.7216], ["Ti", 0.9039, 0.2795, 0.7636], ["O", 0.6338, 0.4433, 0.8321], ["O", 0.7961, 0.665, 0.6242], ["O", 0.4196, 0.3518, 0.8663], ["O", 0.3947, 0.045, 0.6391], ["O", 0.3073, 0.4513, 0.5497], ["O", 0.8096, 0.9389, 0.8558], ["O", 0.1925, 0.0485, 0.9625], ["Ti", 0.6551, 0.3812, 0.7095], ["O", 0.8767, 0.4795, 0.8812], ["Ti", 0.5432, 0.3048, 0.827], ["O", 0.1614, 0.8825, 0.7285], ["Y", 0.1502, 0.4627, 0.76], ["O", 0.258, 0.8239, 0.6553], ["O", 0.6617, 0.1063, 0.6556]]}, "definitions": "The barrier for holes is the channel's valence edge less the insulator's, and that for electrons is the insulator's conduction edge less the channel's. By our own rule, the glass's valence edge passes over one filled level for every 20 anions, which in oxides usually puts it 0.2 to 0.7 eV under the highest, and with nitrogen can put it further. Its conduction edge passes over up to as many empty levels that are spread over fewer than ten atoms.", "notes_on_the_results": {"why_null": "Most of this design's stacks have no gap, so charge can cross their interfaces and pin the line-up. The mean barriers are left null, as are those of each stack with no gap."}, "run_times": ["r²SCAN and HSE06 on the channel's crystal in our DFT code (8 atoms): 26 s on 16 vCPUs (Intel Xeon).", "melt, quench and vibrations of the glass with PET-MAD, 6 runs (116 atoms): 1,840 to 1,941 s each on 4 vCPUs (AMD EPYC).", "r²SCAN relaxation of the glass in our DFT code, 6 runs (116 atoms): 172 to 366 s each on 16 vCPUs (AMD EPYC).", "levels of the glass in our DFT code, once with HSE06 and twice with dielectric-dependent PBE0, 6 runs (116 atoms): 298 to 775 s each on 16 vCPUs (AMD EPYC, Intel Xeon).", "melt and quench of the insulator on the channel with PET-MAD, 10 runs (220 atoms): 1,236 to 2,366 s each on 16 vCPUs (AMD EPYC).", "r²SCAN relaxation of the stack in our DFT code, 10 runs (220 atoms): 119 to 293 s each on 16 vCPUs (AMD EPYC, Intel Xeon)."]}